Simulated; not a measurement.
{"material": "P4/nmm HfSiS(001) on Fm-3m Co₂FeAl(100)", "family": "joints between two conductors", "design": {"substrate": "Co2FeAl", "film": "HfSiS", "fit": 1}, "method": "One abrupt interface between two stoichiometric slabs in vacuum, at 0 K, with the film strained to the substrate. Indices are on the axes of each space group's standard setting. Each crystal was relaxed beforehand in r²SCAN+rVV10 in VASP. The learned potential PET-MAD ranked its faces and endings, and with D3 chose the arrangement, and but for magnetic metals and some other magnets set the film's thinning and inner displacements and each slab's far face, which DFT holds as they are. r²SCAN+rVV10 in our DFT code (PAW, 480 eV, dipole correction) relaxed up to 6 Å on each side of the interface, and the same atoms of each slab alone, for up to three pairs of endings. The values are those of the pair with the highest work of separation less the cost of its two cuts, which is the potential's less what the bare slabs gain in DFT.", "check_against_measurements": {"summary": "The works were compared with published values for 30 pairs. The 6 pairs of solid elements, whose values rest on estimated surface energies, were 0.27 J/m² off (root mean square), but the 24 of a metal on a carbide, nitride or boride, mostly measured as liquid drops and then raised by 28% (the median by which the solid metals' calculated surface energies exceed their liquids' measured surface tensions), were 1.3 J/m² too high on average, and their differences hardly beat predicting none (1.15 against 1.26 J/m²). The work functions of 41 faces, nearly all of elements, were 0.31 eV off, and 0.11 eV too low on average. Works between other compounds, and the distance, are unchecked. About a fifth of the library was added after this comparison: most of its magnets, ordered alloys and semimetals, every crystal of over 24 atoms, and those with Pr, Nd or a noble gas.", "properties": {"work of separation": {"bar": "missed, with an error in a change of 1.18 J/m², against a bar of 0.45 and 1.44 for predicting no change", "least_change_taken_as_resolved": "1.45 J/m²"}, "contact potential": {"bar": "missed, with an error in a change of 0.41 eV, against a bar of 0.30 and 0.82 for predicting no change", "least_change_taken_as_resolved": "0.45 eV"}}}, "warnings": ["Nothing tests how far the two crystals would react in time, or whether this interface could be grown. Other faces, endings or oxygen contents can give very different values."], "caution": "Some of these results are doubtful; see the notes after them.", "substrate": {"formula": "Co2FeAl", "space_group": "Fm-3m", "lattice_lengths_A": [5.644, 5.644, 5.644], "face": "(100)", "cells_in_the_ending": 1, "outer_planes_before_relaxing": "Co₂, FeAl at 1.4 Å, Co₂ at 2.8 Å", "on_the_relaxed_bare_face": "each element's outermost atom lies at a depth of 0.0 Å for Co, 1.5 Å for Al and 1.5 Å for Fe", "bare_work_function_eV": 4.18}, "film": {"formula": "HfSiS", "space_group": "P4/nmm", "lattice_lengths_A": [3.515, 3.515, 7.999], "face": "(001)", "cells_in_the_ending": 1, "outer_planes_before_relaxing": "S, Hf at 0.9 Å", "on_the_relaxed_bare_face": "each element's outermost atom lies at a depth of 0.0 Å for S, 1.0 Å for Hf and 3.1 Å for Si", "note": "The lattice lengths are the unstrained crystal's, and the bare levels the strained film's.", "bare_work_function_eV": 4.8}, "fit": "5 cells of HfSiS(001) on 4 of Co₂FeAl(100), with [2-10] along [011], in 63.7 Å² and 140 atoms; the film is strained by +1.6% and +1.6% in the plane and −0.8% along its normal", "values": {"work_of_separation_J_per_m2": 2.06, "shortest_distance_across_A": 2.09, "contact_potential_eV": 0.62}, "standard_errors": {}, "definitions": {"work_of_separation_J_per_m2": "The energy to part the interface into two relaxed slabs, with the film still strained.", "shortest_distance_across_A": "The shortest distance between an atom of the substrate and one of the film.", "contact_potential_eV": "The film's work function less the substrate's, on the bare faces that join."}, "search": ["the learned potential PET-MAD, with D3's dispersion, relaxed 32 placings of 2 pairs of endings, and has a work of separation of 2.02 J/m² for this one", "Co₂FeAl ends, before relaxing and in one cell of its face, in Co₂, FeAl at 1.4 Å, Co₂ at 2.8 Å", "HfSiS ends, before relaxing and in one cell of its face, in S, Hf at 0.9 Å", "the potential has no spin, and was given Ni in place of Co and Cr in place of Fe", "in the search, ferromagnetic Co₂FeAl kept its bulk's structure throughout"], "other_endings": ["in the same DFT with Co₂FeAl ending in FeAl, Co₂ at 1.4 Å, FeAl at 2.8 Å, which ranks 0.89 J/m² behind: contact potential +0.77 eV and work of separation 1.15 J/m², with a bare work function of 4.03 eV for Co₂FeAl and S–Fe nearest across (its joined cell's furthest atom, of Fe, moved 0.14 Å)"], "bonding": "shortest distance across 2.09 Å (S–Co, the film's atom first); contacts within 1.17 times their covalent radii and 0.7 Å of both atoms' shortest: S–Co 18.8 per nm² at 2.09–2.46 Å, S–Fe 1.6 per nm² at 2.73 Å, Hf–Co 6.3 per nm² at 2.74–2.75 Å", "structure": {"cell_A": [[7.981, 0.0, 0.0], [0.0, 7.981, 0.0], [0.0, 0.0, 43.2]], "symbols": "Fe Al Co Co Fe Al Co Co Fe Al Co Co Fe Al Co Co Fe Al Co Co Fe Al Co Co Fe Al Co Co Fe Al Co Co Fe Al Co Co Fe Al Co Co Fe Al Co Co Fe Al Co Co Fe Al Co Co Fe Al Co Co Fe Al Co Co Fe Al Co Co Fe Al Co Co Fe Al Co Co Fe Al Co Co Fe Al Co Co S Hf Si Si Hf S S Hf Si Si Hf S S Hf Si Si Hf S S Hf Si Si Hf S S Hf Si Si Hf S S Hf Si Si Hf S S Hf Si Si Hf S S Hf Si Si Hf S S Hf Si Si Hf S S Hf Si Si Hf S", "substrate_atoms": 80, "positions_from_the_learned_potential_A": [[2.0, 2.0, 7.35], [0.0, 0.0, 7.35], [0.0, 2.0, 8.76], [2.0, 0.0, 8.76], [0.0, 0.0, 10.17], [2.0, 2.0, 10.17], [2.0, 0.0, 11.58], [0.0, 2.0, 11.58], [2.0, 2.0, 12.99], [0.0, 0.0, 12.99], [0.0, 2.0, 14.4], [2.0, 0.0, 14.4], [0.0, 0.0, 15.81], [2.0, 2.0, 15.81], [2.0, 0.0, 17.23], [0.0, 2.0, 17.23], [2.0, 2.0, 18.64], [0.0, 0.0, 18.64], [0.0, 2.0, 20.05], [2.0, 0.0, 20.05], [2.0, 5.99, 7.35], [0.0, 3.99, 7.35], [0.0, 5.99, 8.76], [2.0, 3.99, 8.76], [0.0, 3.99, 10.17], [2.0, 5.99, 10.17], [2.0, 3.99, 11.58], [0.0, 5.99, 11.58], [2.0, 5.99, 12.99], [0.0, 3.99, 12.99], [0.0, 5.99, 14.4], [2.0, 3.99, 14.4], [0.0, 3.99, 15.81], [2.0, 5.99, 15.81], [2.0, 3.99, 17.23], [0.0, 5.99, 17.23], [2.0, 5.99, 18.64], [0.0, 3.99, 18.64], [0.0, 5.99, 20.05], [2.0, 3.99, 20.05], [5.99, 2.0, 7.35], [3.99, 0.0, 7.35], [3.99, 2.0, 8.76], [5.99, 0.0, 8.76], [3.99, 0.0, 10.17], [5.99, 2.0, 10.17], [5.99, 0.0, 11.58], [3.99, 2.0, 11.58], [5.99, 2.0, 12.99], [3.99, 0.0, 12.99], [3.99, 2.0, 14.4], [5.99, 0.0, 14.4], [3.99, 0.0, 15.81], [5.99, 2.0, 15.81], [5.99, 0.0, 17.23], [3.99, 2.0, 17.23], [5.99, 2.0, 18.64], [3.99, 0.0, 18.64], [3.99, 2.0, 20.05], [5.99, 0.0, 20.05], [5.99, 5.99, 7.35], [3.99, 3.99, 7.35], [3.99, 5.99, 8.76], [5.99, 3.99, 8.76], [3.99, 3.99, 10.17], [5.99, 5.99, 10.17], [5.99, 3.99, 11.58], [3.99, 5.99, 11.58], [5.99, 5.99, 12.99], [3.99, 3.99, 12.99], [3.99, 5.99, 14.4], [5.99, 3.99, 14.4], [3.99, 3.99, 15.81], [5.99, 5.99, 15.81], [5.99, 3.99, 17.23], [3.99, 5.99, 17.23], [5.99, 5.99, 18.64], [3.99, 3.99, 18.64], [3.99, 5.99, 20.05], [5.99, 3.99, 20.05], [2.41, 0.68, 35.85], [4.81, 7.87, 34.9], [4.01, 1.48, 32.79], [3.21, 7.07, 32.79], [2.42, 0.68, 30.67], [4.81, 7.86, 29.8], [2.42, 0.68, 27.88], [4.81, 7.87, 27.01], [4.02, 1.48, 24.89], [3.21, 7.07, 24.88], [2.43, 0.7, 22.78], [4.85, 7.78, 21.91], [4.01, 5.47, 35.85], [6.41, 4.67, 34.9], [5.61, 6.27, 32.79], [4.81, 3.87, 32.79], [4.01, 5.47, 30.67], [6.41, 4.67, 29.8], [4.01, 5.47, 27.88], [6.41, 4.67, 27.01], [5.6, 6.27, 24.9], [4.81, 3.87, 24.89], [4.01, 5.45, 22.78], [6.41, 4.71, 21.98], [7.2, 7.07, 35.85], [1.62, 6.27, 34.9], [0.82, 7.87, 32.79], [0.02, 5.47, 32.79], [7.2, 7.07, 30.67], [1.62, 6.27, 29.8], [7.2, 7.07, 27.88], [1.62, 6.27, 27.01], [0.83, 7.87, 24.9], [0.02, 5.48, 24.89], [7.2, 7.08, 22.8], [1.59, 6.38, 21.73], [0.82, 3.88, 35.85], [3.21, 3.08, 34.9], [2.41, 4.67, 32.79], [1.62, 2.28, 32.79], [0.82, 3.87, 30.67], [3.21, 3.08, 29.8], [0.82, 3.88, 27.88], [3.21, 3.08, 27.01], [2.41, 4.68, 24.88], [1.62, 2.28, 24.9], [0.8, 3.87, 22.78], [3.15, 3.07, 21.84], [5.61, 2.28, 35.85], [0.02, 1.48, 34.9], [7.2, 3.08, 32.79], [6.4, 0.68, 32.79], [5.61, 2.28, 30.67], [0.02, 1.48, 29.8], [5.61, 2.28, 27.88], [0.02, 1.48, 27.01], [7.2, 3.08, 24.9], [6.4, 0.69, 24.9], [5.61, 2.28, 22.76], [0.03, 1.49, 22.07]], "relaxed_positions_A": [[2.0, 2.0, 7.35], [0.0, 0.0, 7.35], [0.0, 2.0, 8.76], [2.0, 0.0, 8.76], [0.0, 0.0, 10.17], [2.0, 2.0, 10.17], [2.0, 0.0, 11.58], [0.0, 2.0, 11.58], [2.0, 2.0, 12.99], [0.0, 0.0, 12.99], [0.0, 2.0, 14.4], [2.0, 0.0, 14.4], [-0.01, -0.0, 15.82], [1.99, 2.0, 15.81], [1.97, 0.0, 17.24], [0.01, 1.99, 17.22], [1.99, 2.0, 18.68], [-0.03, -0.05, 18.63], [-0.06, 1.98, 19.94], [1.86, -0.02, 20.13], [2.0, 5.99, 7.35], [0.0, 3.99, 7.35], [0.0, 5.99, 8.76], [2.0, 3.99, 8.76], [0.0, 3.99, 10.17], [2.0, 5.99, 10.17], [2.0, 3.99, 11.58], [0.0, 5.99, 11.58], [2.0, 5.99, 12.99], [0.0, 3.99, 12.99], [0.0, 5.99, 14.4], [2.0, 3.99, 14.4], [0.0, 3.99, 15.82], [2.0, 5.99, 15.81], [2.02, 3.99, 17.24], [-0.0, 5.97, 17.23], [1.99, 5.99, 18.63], [0.05, 3.97, 18.63], [0.02, 5.85, 20.13], [2.13, 4.02, 20.12], [5.99, 2.0, 7.35], [3.99, 0.0, 7.35], [3.99, 2.0, 8.76], [5.99, 0.0, 8.76], [3.99, 0.0, 10.17], [5.99, 2.0, 10.17], [5.99, 0.0, 11.58], [3.99, 2.0, 11.58], [5.99, 2.0, 12.99], [3.99, 0.0, 12.99], [3.99, 2.0, 14.4], [5.99, 0.0, 14.4], [3.99, 0.01, 15.82], [5.99, 2.0, 15.81], [5.97, -0.01, 17.22], [3.98, 2.01, 17.22], [5.98, 2.0, 18.59], [3.94, 0.03, 18.64], [4.05, 2.02, 19.96], [5.97, 0.07, 19.95], [5.99, 5.99, 7.35], [3.99, 3.99, 7.35], [3.99, 5.99, 8.76], [5.99, 3.99, 8.76], [3.99, 3.99, 10.17], [5.99, 5.99, 10.17], [5.99, 3.99, 11.58], [3.99, 5.99, 11.58], [5.99, 5.99, 12.99], [3.99, 3.99, 12.99], [3.99, 5.99, 14.4], [5.99, 3.99, 14.4], [4.0, 4.0, 15.82], [5.99, 5.99, 15.81], [6.0, 4.0, 17.22], [3.99, 6.01, 17.24], [5.99, 5.99, 18.68], [4.02, 4.04, 18.63], [3.97, 6.12, 20.11], [6.0, 3.94, 19.95], [2.78, 0.44, 35.74], [5.17, 7.62, 34.78], [4.37, 1.24, 32.67], [3.57, 6.82, 32.67], [2.78, 0.43, 30.56], [5.17, 7.62, 29.69], [2.78, 0.44, 27.77], [5.17, 7.62, 26.9], [4.39, 1.25, 24.75], [3.57, 6.81, 24.75], [2.83, 0.49, 22.65], [5.12, 7.5, 21.78], [4.37, 5.23, 35.74], [6.77, 4.43, 34.78], [5.97, 6.02, 32.67], [5.17, 3.63, 32.67], [4.37, 5.22, 30.56], [6.77, 4.43, 29.69], [4.37, 5.23, 27.77], [6.77, 4.43, 26.9], [5.97, 6.02, 24.78], [5.19, 3.61, 24.76], [4.42, 5.17, 22.65], [6.82, 4.54, 21.78], [7.57, 6.82, 35.74], [1.98, 6.02, 34.78], [1.18, 7.62, 32.67], [0.38, 5.22, 32.67], [7.57, 6.82, 30.56], [1.98, 6.02, 29.69], [7.57, 6.82, 27.77], [1.98, 6.02, 26.9], [1.19, 7.61, 24.74], [0.39, 5.24, 24.75], [7.51, 6.87, 22.64], [2.0, 6.01, 21.36], [1.18, 3.63, 35.74], [3.58, 2.83, 34.78], [2.78, 4.43, 32.67], [1.98, 2.03, 32.67], [1.18, 3.63, 30.56], [3.58, 2.83, 29.69], [1.18, 3.63, 27.77], [3.58, 2.83, 26.9], [2.77, 4.43, 24.75], [1.98, 2.03, 24.78], [1.13, 3.58, 22.64], [3.46, 2.88, 21.77], [5.97, 2.03, 35.74], [0.38, 1.24, 34.78], [7.56, 2.83, 32.67], [6.77, 0.44, 32.67], [5.97, 2.03, 30.56], [0.38, 1.23, 29.69], [5.97, 2.03, 27.77], [0.38, 1.24, 26.9], [7.55, 2.82, 24.76], [6.76, 0.45, 24.75], [5.98, 2.03, 22.52], [0.5, 1.18, 21.79]], "largest_force_eV_per_A": 0.029}, "notes_on_the_results": {"warnings": ["HfSiS has few states at its Fermi level, which its faces, strain or doping can therefore move, and it's calculated without spin–orbit coupling."]}, "run_times": ["structure search with the learned potential PET-MAD and D3 (140 atoms): 114 s on 16 vCPUs (Intel Xeon).", "r²SCAN+rVV10 relaxation of a slab in our DFT code, 7 runs (60 to 140 atoms): 56 to 4,160 s each on 16 vCPUs (AMD EPYC, Intel Xeon).", "r²SCAN+rVV10 single point of a slab in our DFT code (140 atoms): 628 s on 60 vCPUs (AMD EPYC).", "r²SCAN+rVV10 single point of a slab in our DFT code, 3 runs (60 to 80 atoms): 123 to 295 s each on 16 vCPUs (Intel Xeon).", "r²SCAN+rVV10 single point of a slab in our DFT code (140 atoms): 14,273 s on 60 vCPUs (Intel Xeon)."]}